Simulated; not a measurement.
{"formula": "FeF2", "space_group": "P4_2/mnm", "property": "relaxed structure and ground state", "method": {"name": "PBE+D3", "program": "dft", "in_general": "The crystal is relaxed with density functional theory in a plane-wave PAW code, using PBE+D3, with spin. That is PBE, a GGA functional, with the D3(BJ) correction for dispersion forces. DFT starts from a learned potential's guess (PET-MAD or PET-OMat) where that lies near the starting structure, and from the starting structure too where the guess goes far. A few collinear magnetic orders are tried wherever a moment survives, and the relaxation keeps the starting symmetry unless such an order lowers it. All this is at 0 K, for perfectly ordered crystals, without zero-point energy, spin–orbit coupling or a Hubbard U."}, "caution": "Some of these results are doubtful; see the notes after them.", "structure": {"cell": {"a": 4.686, "c": 3.345}, "sites": [["Fe", "2a", 0, 0, 0], ["F", "4f", 0.2992, 0.2992, 0]], "relaxed_in": "PBE+D3", "starting_structure": "a measured one from the Crystallography Open Database", "before_relaxation": {"space_group": "P4_2/mnm", "cell": {"a": 4.695, "c": 3.31}, "sites": [["Fe", "2a", 0, 0, 0], ["F", "4f", 0.301, 0.301, 0]]}}, "values": {"volume_Å3_per_atom": 12.24, "density_g_per_cm3": 4.24, "formation_energy_eV_per_atom": -1.927, "band_gap_eV": 0.43, "least_direct_gap_eV": 0.43, "magnetic_order": "antiferromagnetic", "net_spin_moment_μB_per_formula_unit": 0.0, "largest_atomic_spin_moment_μB": 3.3}, "measured": ["Measured at an unlisted temperature: a = 4.695 Å and c = 3.310 Å (Baur and Khan, Acta Crystallographica B, 1971; COD 9007536). The relaxed volume is 0.7% larger. In the measured cell, the relaxed fractional coordinates put every atom within 0.02 Å of its measured place."], "notes_on_the_results": {"notes": ["Relaxed FeF₂: space group P4_2/mnm, 6 atoms in the primitive cell, 12.24 Å³ per atom, 4.24 g/cm³", "Neighbours: Fe has 6 F (2 at 1.98 and 4 at 2.14 Å) [FeF₆ octahedron, angles 77 to 103°]. F has 3 Fe (1 at 1.98 and 2 at 2.14 Å). The shortest Fe–Fe distance is 3.34 Å.", "Formation energy: −1.927 eV per atom, from ferromagnetic bcc Fe (space group Im-3m) and F₂ molecules.", "D3's coefficients for Fe aren't steady in this crystal. As its lengths go from 85% to 102%, their change moves D3's energy by 81 meV per atom, by the program s-dftd3. In our tests of HSE06+D3, crystals in which it moved by over 8 meV per atom typically came out 2% larger in volume than in r²SCAN+rVV10, and others 3% smaller. So this cell and its energy may be false.", "Magnetism: antiferromagnetic, with no net moment. Spins are parallel out to 3.34 Å, and opposed in all of the Fe–Fe pairs at 3.71 Å and in none at 4.69 Å. The spins form alternating (100) layers, 2.3 Å apart. The moments within atomic spheres, whose radii are about 0.4 of each atom's shortest bond and so grow with it, are Fe ±3.30 μB.", "This is the lowest state found from nine collinear starts. On the structure relaxed from parallel spins, rougher runs with fewer k-points give the states these energies in meV per Fe, by the share of Fe–Fe pairs that are opposed: this order (none at 3.37 Å, all at 3.72 Å and none at 4.69 Å), −51; none at 3.37 Å, half at 3.72 Å and half at 4.69 Å, −26; none at 3.37 Å, half at 3.72 Å and all at 4.69 Å, −26; half at 3.37 Å, half at 3.72 Å and half at 4.69 Å, −25; all at 3.37 Å, half at 3.72 Å and none at 4.69 Å, −25; parallel, 0. With each relaxed and with the full k-points, this state lies 53 meV per Fe below parallel spins. The list leaves out further states, from −24 up.", "Band gap (PBE+D3): 0.43 eV, direct, at A. The valence bands are as high at a point near k = (0.5, 0.5, 0.39), to within 0.01 eV. Here k is in the reciprocal axes of the conventional cell."], "on_the_method": {"caveats": ["D3's coefficients for Fe aren't steady in this crystal. As its lengths go from 85% to 102%, their change moves D3's energy by 81 meV per atom, by the program s-dftd3. In our tests of HSE06+D3, crystals in which it moved by over 8 meV per atom typically came out 2% larger in volume than in r²SCAN+rVV10, and others 3% smaller. So this cell and its energy may be false.", "D3's coefficients change steeply with this crystal's size, which may have given it a false cell, energy, modulus or magnetic order."]}}, "run_times": {"this_calculation": ["PBE+D3 single point, 16 runs: from 1 s (6 atoms, 144 k-points, light settings) to 66 s (24 atoms, 54 k-points, spin-polarised, light settings) on 4 vCPUs, summing to 3.1 min.", "PBE+D3 relaxation, 2 runs (6 atoms, 216 k-points, spin-polarised): 25 s (6 steps) and 30 s (7 steps) on 4 vCPUs (Intel Xeon).", "PBE+D3 single point with band energies, 2 runs (6 atoms, 504 k-points, spin-polarised): 21 s (bands at 49 k-points) and 39 s (bands at 265 k-points) on 4 vCPUs.", "s-dftd3, D3 dispersion energies at several volumes (6 atoms): 1 s on 4 vCPUs (AMD EPYC).", "Together these used 20 vCPU-minutes."]}}